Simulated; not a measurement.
{"formula": "NaTl2CuTe2", "space_group": "Ibam", "property": "electric field gradients and quadrupole couplings", "method": {"name": "r²SCAN+rVV10", "program": "dft", "known_error": "In our tests on 74 crystals, 83 quadrupole couplings of various elements lay typically 10% from the measured ones, and within 25% four times in five, though small ones can be far off."}, "notes": ["The gradients are for atoms at rest. Vzz is the tensor's principal value of largest size. A coupling is the size of eQVzz/h, for the isotope's tabulated quadrupole moment Q (Stone, IAEA, INDC(NDS)-0833, 2021).", "Spin–orbit coupling is left out, which can move the gradients at and beside Tl and Te. In our tests it moved some heavy elements' by next to nothing, and Bi's in Bi₂Se₃ by over half.", "We haven't compared a gradient at Tl with measurement, so the known error doesn't cover it.", "The remaining notes are on the crystal's structure and ground state.", "r²SCAN+rVV10 puts Cu's and Ag's filled d levels too high, so such a compound's gap is typically 0.6 to 1.1 eV too narrow, and can close.", "With spin–orbit coupling a gap in r²SCAN+rVV10 is usually too narrow, so it needn't be nearer the real one than the gap without."], "structure": {"cell": {"a": 6.968, "b": 14.555, "c": 6.796}, "sites": [["Na", "4a", 0, 0, 0.25], ["Tl", "8j", 0.2466, 0.3348, 0], ["Cu", "4b", 0.5, 0, 0.25], ["Te", "8j", 0.2077, 0.6043, 0]], "relaxed_in": "r²SCAN+rVV10", "starting_structure": "a calculated one from the Alexandria database"}, "values": {"sites": {"Na": {"Vzz_1e21_V_per_m2": -0.51, "asymmetry": 0.7, "isotope": "23Na", "quadrupole_coupling_size_MHz": 1.29, "highest_NQR_line_MHz": 0.693}, "Tl": {"Vzz_1e21_V_per_m2": -7.14, "asymmetry": 0.21}, "Cu": {"Vzz_1e21_V_per_m2": -0.086, "asymmetry": 0.37, "Vzz_axis": "along b", "isotope": "63Cu", "quadrupole_coupling_size_MHz": 0.459, "highest_NQR_line_MHz": 0.235}, "Te": {"Vzz_1e21_V_per_m2": -8.32, "asymmetry": 0.39}}}, "ground_state": {"method": "r²SCAN+rVV10", "program": "dft", "energy_above_hull_meV_per_atom": 72, "magnetic_order": "none"}, "notes_on_the_results": {"notes": ["By Löwdin's projections, Cu's d orbitals hold 9.84 electrons, and dxy + dx²−y² − (dxz + dyz)/2 − dz² is 0.00, with z along the axis of Vzz. These counts move charge from anions to cations, so they compare only between sites with like neighbours, and to about 0.03 electron. A positive imbalance makes Vzz more positive, but uneven p orbitals, which aren't counted, often outweigh it."]}, "run_times": {"this_property": ["r²SCAN+rVV10 single point with electric field gradients (12 atoms, 128 k-points): 59 s on 4 vCPUs (Intel Xeon).", "r²SCAN+rVV10 single point (12 atoms, 128 k-points): 72 s on 4 vCPUs (Intel Xeon).", "Together these used 8.7 vCPU-minutes."]}}